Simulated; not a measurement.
{"formula": "BaAl2Si2O8", "space_group": "C2/c", "property": "surface energy and band edges", "of": {"face": "(0 0 1)", "termination": "O, with Ba at 0.09 Å, O at 0.21 Å and AlSiO2 at 1.07 Å beneath it as cut"}, "method": {"name": "r²SCAN on a slab", "program": "dft"}, "notes": ["The cut breaks 11.5 Ba–O (2.65 to 3.18 Å), 2.3 Al–O (1.74 Å) and 2.3 Si–O (1.61 Å) bonds per nm², for the two new faces together.", "The slab is bare and stoichiometric. A learned potential (PET-OMat) chose its cut and starting positions, from which r²SCAN relaxed it, with its middle held.", "The remaining notes are on the crystal's structure and ground state.", "The gap in r²SCAN is typically 20 to 30% too narrow, by our tests."], "caution": "Some of these results are doubtful; see the notes after them.", "structure": {"cell": {"a": 13.31, "b": 13.079, "c": 8.657, "beta": 100.89}, "sites": [["Ba", "8f", 0.1856, 0.25, 0.2173], ["Al", "8f", 0.0768, 0.1273, 0.534], ["Al", "8f", 0.1332, 0.4331, 0.8907], ["Si", "8f", 0.0763, 0.3648, 0.5251], ["Si", "8f", 0.1416, 0.0688, 0.9019], ["O", "8f", 0.0467, 0.3712, 0.9891], ["O", "8f", 0.0557, 0.1192, 0.9897], ["O", "8f", 0.1069, 0.25, 0.4762], ["O", "8f", 0.1175, 0.4356, 0.3967], ["O", "8f", 0.1309, 0.054, 0.402], ["O", "8f", 0.1353, 0.3863, 0.7033], ["O", "8f", 0.1395, 0.1137, 0.7275], ["O", "8f", 0.2496, 0.1123, 0.0028]], "relaxed_in": "r²SCAN", "starting_structure": "a calculated one from the Materials Project", "slab": {"atoms": 156, "thickness_A": 25.5, "surface_cell": {"a": 9.33, "b": 9.33, "gamma": 91.0}}}, "values": {"surface_energy_J_per_m2": null, "ionisation_energy_eV": null, "electron_affinity_eV": null}, "ground_state": {"method": "r²SCAN", "program": "dft", "energy_above_hull_meV_per_atom": 0, "magnetic_order": "none"}, "notes_on_the_results": {"notes": ["More than 3.5 Å below the face, neighbouring atoms move 0.6 Å against each other as the slab relaxes, so it may no longer be a piece of this crystal. So its figures are unreliable, and none is given as a value."], "on_the_method": {"known_error": "None applies, since it gives no value."}}, "run_times": {"this_property": ["The learned potential PET-OMat, first guess at the structure, which DFT may not use (52 atoms): 22 s on 4 vCPUs (AMD EPYC).", "The learned potential PET-OMat, screening and relaxations of candidate slabs, 5 runs: from 3.5 min (at most 128 atoms, 1 face) to 15 min (at most 128 atoms, 8 faces) on 16 vCPUs, summing to 37 min.", "r²SCAN relaxation in a fixed cell, 7 runs (4 k-points, cell with vacuum): from 36 s (104 atoms, 6 steps) to 1.7 min (156 atoms, 10 steps) on 16 vCPUs, summing to 8.3 min.", "r²SCAN single point, 11 runs: from 12 s (52 atoms, 3×3×3 k-mesh) to 2.4 min (156 atoms, 9 k-points, cell with vacuum) on 16 vCPUs, summing to 8.6 min.", "r²SCAN single point with band energies, 4 runs: from 9 s (52 atoms, 12 k-points, bands at 1 k-point) to 3.6 min (156 atoms, 9 k-points, bands at 10 k-points, cell with vacuum) on 16 vCPUs (AMD EPYC), summing to 9.2 min.", "r²SCAN single point with band energies (52 atoms, 8 k-points, bands at 1 k-point): 14 s on 4 vCPUs (AMD EPYC).", "HSE06 single point with band energies (52 atoms, 8 k-points, bands at 2 k-points): 28 s on 32 vCPUs (AMD EPYC).", "HSE06 single point (104 atoms, 4 k-points, cell with vacuum): 2.3 min on 16 vCPUs (AMD EPYC).", "Together these used 18 vCPU-hours.", "These runs were for 4 cuts of its faces together."]}}